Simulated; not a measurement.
{"material": "amorphous Sc₀.₉Ti₀.₁O₁.₅₅ on 4H-SiC", "family": "amorphous insulators on GaN and silicon carbide", "design": {"channel": "4H-SiC", "host": "Sc", "guest": "Ti", "share": 0.1, "nitrogen": 0}, "what": "one cell of amorphous Sc₀.₉Ti₀.₁O₁.₅₅", "formula": "Sc38Ti4O65", "method": "Quenched from the melt with the learned potential PET-MAD, which also gave the vibrations, and relaxed with its cell in r²SCAN (our DFT code). The gap with vibrations is from one snapshot, so its difference from the gap at rest is noisy. A gap is at Γ. It passes over one filled level for every 20 anions, and up to as many empty ones that are spread over fewer than ten atoms. The optical permittivity is from r²SCAN in VASP.", "check_against_measurements": {"summary": "Barriers for holes were compared with 18 photoemission values from three groups, mostly of simple oxides on GaN. A change of insulator within one group's values was 0.63 eV off, against 1.03 eV for predicting no change, but among the metal oxides alone it was hardly better than predicting no change. Barriers for electrons failed the same check (1.6 eV off, no better than no change), and oxynitrides, the interface's own dipole and the other properties are unchecked.", "properties": {"barrier for holes": {"bar": "missed, with an error in a change of 0.63 eV, where 0.5 was allowed and predicting no change gives 1.03", "least_change_taken_as_resolved": "0.65 eV"}}, "failed": {"barrier for electrons": "an error in a change of 1.63 eV, against a bar of 0.50 and 1.60 for predicting no change"}}, "known_limit": "Against 12 measured cases on GaN and SiC, ten of this method's conduction edges were within about 0.8 eV, as often high as low. MgO's was about 3 eV too low, and that of an oxide of Al and Ti 1.5 eV too high. So a change in the barrier for electrons between insulators was no better than predicting none.", "caveats": ["By our own rule, a cell is partly crystallised if its cations' strongest Bragg peak is over half a perfect crystal's. Glassy ones have 0.15 to 0.4 of it, and some lie between.", "The hybrid's gaps of these glasses can miss those of real films by about 2 eV either way. Silica's is 9.9 eV against a measured 8.9 (Afanas'ev and Stesmans, 2000), and MgO's barriers on GaN are 2.3 eV for holes and 0.1 for electrons, against a measured 1.2 and 2.8 (Supardan and colleagues, 2019)."], "quench_ps": 14.4, "partly_crystallised": false, "gap_ev": {"r2scan": 4.302, "hse06": 5.534, "dielectric_dependent_pbe0": 6.231, "dielectric_dependent_pbe0_with_vibrations": 5.936}, "cations": {"Sc": {"anions_around": 5.868, "median_bond_angstrom": 2.112}, "Ti": {"anions_around": 4.5, "median_bond_angstrom": 1.824}}, "largest_force_left_ev_angstrom": 0.041, "structure_from_learned_potential": {"lattice_angstrom": [[11.169, 0.0, 0.0], [0.0, 11.169, 0.0], [0.0, 0.0, 11.169]], "sites_fractional": [["O", 0.9588, 0.9389, 0.7087], ["Ti", 0.724, 0.1991, 0.8895], ["O", 0.896, 0.5502, 0.925], ["O", 0.5175, 0.7382, 0.6101], ["O", 0.8396, 0.7067, 0.4822], ["O", 0.962, 0.9435, 0.4801], ["Sc", 0.2347, 0.6571, 0.0538], ["Sc", 0.449, 0.2186, 0.9117], ["Sc", 0.6073, 0.4126, 0.7547], ["Sc", 0.6696, 0.0216, 0.4056], ["Sc", 0.5557, 0.5683, 0.9797], ["Sc", 0.3374, 0.7359, 0.6261], ["Sc", 0.849, 0.8301, 0.6131], ["O", 0.3866, 0.2452, 0.0942], ["O", 0.6003, 0.144, 0.0047], ["O", 0.7851, 0.1083, 0.763], ["Sc", 0.7891, 0.0466, 0.1449], ["O", 0.9291, 0.3706, 0.1152], ["O", 0.9306, 0.1859, 0.447], ["Sc", 0.8876, 0.4334, 0.7473], ["O", 0.251, 0.6648, 0.2392], ["O", 0.7703, 0.7614, 0.7649], ["Sc", 0.5426, 0.9448, 0.9754], ["Sc", 0.3195, 0.4041, 0.0298], ["O", 0.649, 0.1706, 0.5157], ["O", 0.9706, 0.6184, 0.707], ["O", 0.3962, 0.1678, 0.3273], ["O", 0.2815, 0.4371, 0.2193], ["O", 0.3923, 0.6475, 0.4427], ["Sc", 0.1367, 0.2046, 0.7978], ["Sc", 0.0339, 0.0545, 0.3408], ["Sc", 0.893, 0.8036, 0.3442], ["O", 0.4777, 0.407, 0.9159], ["Sc", 0.0523, 0.4406, 0.9826], ["O", 0.5594, 0.7568, 0.9727], ["O", 0.9728, 0.804, 0.9174], ["O", 0.1533, 0.3123, 0.066], ["O", 0.3676, 0.8167, 0.7813], ["Sc", 0.1997, 0.7772, 0.3717], ["O", 0.0559, 0.8523, 0.2815], ["Ti", 0.3675, 0.9785, 0.7612], ["O", 0.3898, 0.0468, 0.9066], ["Sc", 0.3058, 0.4391, 0.7491], ["Sc", 0.8077, 0.5148, 0.4799], ["O", 0.5971, 0.5828, 0.8092], ["O", 0.481, 0.4255, 0.378], ["Ti", 0.4914, 0.5241, 0.5057], ["O", 0.0634, 0.5952, 0.1085], ["Sc", 0.8654, 0.545, 0.1348], ["O", 0.2176, 0.0373, 0.7361], ["O", 0.9461, 0.97, 0.0809], ["Sc", 0.2494, 0.259, 0.2404], ["O", 0.7341, 0.9605, 0.5704], ["O", 0.5469, 0.708, 0.2569], ["Sc", 0.0807, 0.2728, 0.5196], ["O", 0.4304, 0.0441, 0.6188], ["O", 0.6533, 0.1498, 0.2675], ["O", 0.842, 0.145, 0.991], ["O", 0.6327, 0.5863, 0.4685], ["O", 0.1214, 0.6185, 0.436], ["O", 0.857, 0.7295, 0.1769], ["Sc", 0.111, 0.9836, 0.605], ["O", 0.1015, 0.3346, 0.3405], ["O", 0.2908, 0.2861, 0.8478], ["O", 0.7524, 0.3741, 0.3737], ["O", 0.9221, 0.151, 0.2271], ["O", 0.4005, 0.5739, 0.0751], ["Sc", 0.0111, 0.8093, 0.0983], ["Sc", 0.4985, 0.1331, 0.1741], ["Sc", 0.1152, 0.5196, 0.2825], ["Sc", 0.929, 0.9949, 0.8905], ["O", 0.0657, 0.099, 0.9191], ["O", 0.4427, 0.9753, 0.1264], ["Sc", 0.8739, 0.0943, 0.5949], ["Sc", 0.5823, 0.759, 0.7774], ["O", 0.0213, 0.3476, 0.8322], ["Sc", 0.1007, 0.5423, 0.5948], ["O", 0.2489, 0.5976, 0.6823], ["Sc", 0.5514, 0.7585, 0.4282], ["O", 0.5203, 0.9345, 0.4137], ["O", 0.742, 0.4463, 0.6396], ["O", 0.2155, 0.5169, 0.9286], ["Sc", 0.0208, 0.1807, 0.0757], ["Ti", 0.8998, 0.6869, 0.8371], ["O", 0.0317, 0.1588, 0.6544], ["Sc", 0.3545, 0.0282, 0.4409], ["O", 0.1705, 0.0995, 0.4619], ["O", 0.1912, 0.8279, 0.0551], ["O", 0.7545, 0.3536, 0.8608], ["O", 0.2917, 0.9178, 0.3132], ["O", 0.5755, 0.22, 0.7786], ["O", 0.9259, 0.5137, 0.3083], ["O", 0.7723, 0.9252, 0.2968], ["Sc", 0.2662, 0.9621, 0.1458], ["O", 0.2339, 0.8575, 0.5411], ["O", 0.6923, 0.5758, 0.0929], ["O", 0.6965, 0.9214, 0.0614], ["Sc", 0.4069, 0.5746, 0.2579], ["Sc", 0.6716, 0.7559, 0.1354], ["Sc", 0.6069, 0.2848, 0.3877], ["O", 0.571, 0.9458, 0.794], ["O", 0.4599, 0.438, 0.6437], ["O", 0.1556, 0.1028, 0.1937], ["Sc", 0.6062, 0.0742, 0.6698], ["O", 0.1901, 0.3736, 0.6276], ["O", 0.9634, 0.423, 0.5632], ["Sc", 0.9112, 0.3204, 0.3007]]}, "structure_after_r2scan": {"lattice_angstrom": [[11.082, 0.16, 0.03], [0.16, 11.074, 0.169], [0.03, 0.169, 11.292]], "sites_fractional": [["O", 0.958, 0.9537, 0.694], ["Ti", 0.7219, 0.2041, 0.8958], ["O", 0.8972, 0.5548, 0.9176], ["O", 0.5288, 0.7473, 0.6089], ["O", 0.785, 0.7352, 0.4628], ["O", 0.0059, 0.877, 0.4766], ["Sc", 0.2355, 0.6588, 0.0581], ["Sc", 0.4484, 0.2187, 0.9152], ["Sc", 0.604, 0.4164, 0.7556], ["Sc", 0.6882, 0.0253, 0.4077], ["Sc", 0.5608, 0.5664, 0.9803], ["Sc", 0.3471, 0.7309, 0.6288], ["Sc", 0.8605, 0.8323, 0.6011], ["O", 0.394, 0.2424, 0.0992], ["O", 0.6019, 0.1365, 0.0043], ["O", 0.7889, 0.1123, 0.7746], ["Sc", 0.7843, 0.0537, 0.1433], ["O", 0.9353, 0.375, 0.1149], ["O", 0.9307, 0.1723, 0.4477], ["Sc", 0.8858, 0.4352, 0.7536], ["O", 0.2449, 0.6699, 0.2441], ["O", 0.7744, 0.7737, 0.7572], ["Sc", 0.5366, 0.9441, 0.9797], ["Sc", 0.3275, 0.4074, 0.0376], ["O", 0.6401, 0.1734, 0.5121], ["O", 0.9595, 0.6256, 0.6897], ["O", 0.3959, 0.1573, 0.3258], ["O", 0.2781, 0.4396, 0.217], ["O", 0.3838, 0.6408, 0.4547], ["Sc", 0.1431, 0.2022, 0.7976], ["Sc", 0.0188, 0.0449, 0.3346], ["Sc", 0.9032, 0.7941, 0.3379], ["O", 0.4808, 0.4084, 0.9218], ["Sc", 0.0583, 0.4487, 0.9808], ["O", 0.5737, 0.7601, 0.9767], ["O", 0.981, 0.8063, 0.9002], ["O", 0.1592, 0.3157, 0.0665], ["O", 0.3821, 0.8101, 0.7832], ["Sc", 0.187, 0.7833, 0.3841], ["O", 0.0624, 0.8598, 0.2551], ["Ti", 0.3711, 0.9749, 0.7582], ["O", 0.3932, 0.05, 0.8947], ["Sc", 0.294, 0.4444, 0.7526], ["Sc", 0.801, 0.4981, 0.4791], ["O", 0.6032, 0.5861, 0.8112], ["O", 0.4684, 0.4195, 0.3745], ["Ti", 0.4761, 0.5103, 0.5045], ["O", 0.0591, 0.6002, 0.1067], ["Sc", 0.8639, 0.5462, 0.1353], ["O", 0.2175, 0.0331, 0.7338], ["O", 0.9119, 0.9546, 0.057], ["Sc", 0.2496, 0.254, 0.2379], ["O", 0.7512, 0.9759, 0.5735], ["O", 0.5492, 0.6984, 0.2726], ["Sc", 0.0875, 0.2692, 0.5161], ["O", 0.436, 0.0409, 0.6175], ["O", 0.653, 0.1493, 0.2655], ["O", 0.844, 0.1591, 0.9952], ["O", 0.6241, 0.5619, 0.481], ["O", 0.1026, 0.6221, 0.4292], ["O", 0.8486, 0.7331, 0.1752], ["Sc", 0.1173, 0.9813, 0.5988], ["O", 0.1002, 0.3342, 0.3384], ["O", 0.2909, 0.2886, 0.8497], ["O", 0.7511, 0.366, 0.3741], ["O", 0.921, 0.1557, 0.2189], ["O", 0.4067, 0.5797, 0.0811], ["Sc", 0.0037, 0.8045, 0.0855], ["Sc", 0.4961, 0.1084, 0.1789], ["Sc", 0.113, 0.5216, 0.28], ["Sc", 0.932, 0.0015, 0.8814], ["O", 0.067, 0.1017, 0.9225], ["O", 0.4116, 0.9734, 0.1103], ["Sc", 0.8725, 0.1132, 0.6124], ["Sc", 0.5867, 0.7648, 0.7753], ["O", 0.0291, 0.3547, 0.8339], ["Sc", 0.0952, 0.5415, 0.5878], ["O", 0.2344, 0.6042, 0.6804], ["Sc", 0.5895, 0.748, 0.4416], ["O", 0.5429, 0.9303, 0.4088], ["O", 0.7452, 0.4311, 0.6428], ["O", 0.2204, 0.5225, 0.9318], ["Sc", 0.0215, 0.1936, 0.0722], ["Ti", 0.9025, 0.693, 0.8271], ["O", 0.0339, 0.1696, 0.6578], ["Sc", 0.3662, 0.012, 0.4412], ["O", 0.1666, 0.0935, 0.46], ["O", 0.1841, 0.8262, 0.043], ["O", 0.7516, 0.3606, 0.8661], ["O", 0.2959, 0.9084, 0.32], ["O", 0.5755, 0.2249, 0.78], ["O", 0.9184, 0.515, 0.3078], ["O", 0.8318, 0.9591, 0.3123], ["Sc", 0.2433, 0.9474, 0.1566], ["O", 0.2538, 0.8612, 0.5448], ["O", 0.69, 0.5673, 0.0994], ["O", 0.6517, 0.9335, 0.1234], ["Sc", 0.4047, 0.581, 0.2638], ["Sc", 0.6593, 0.75, 0.1426], ["Sc", 0.5989, 0.2812, 0.377], ["O", 0.5777, 0.9493, 0.7983], ["O", 0.4502, 0.444, 0.6537], ["O", 0.1479, 0.1029, 0.195], ["Sc", 0.6056, 0.0798, 0.6715], ["O", 0.1918, 0.3742, 0.6225], ["O", 0.9622, 0.4201, 0.5577], ["Sc", 0.9124, 0.3178, 0.2997]]}, "run_times": ["r²SCAN and HSE06 on the channel's crystal in our DFT code (8 atoms): 8 s on 16 vCPUs (Intel Xeon).", "melt, quench and vibrations of the glass with PET-MAD, 6 runs (107 atoms): 843 to 2,579 s each on 4 vCPUs (AMD EPYC, Intel Xeon).", "r²SCAN relaxation of the glass in our DFT code, 6 runs (107 atoms): 112 to 382 s each on 16 vCPUs (AMD EPYC, Intel Xeon).", "levels of the glass in our DFT code, once with HSE06 and twice with dielectric-dependent PBE0, 6 runs (107 atoms): 259 to 452 s each on 16 vCPUs (AMD EPYC, Intel Xeon).", "melt and quench of the insulator on the channel with PET-MAD, 10 runs (282 atoms): 855 to 9,969 s each on 16 vCPUs (AMD EPYC, Intel Xeon).", "r²SCAN relaxation of the stack in our DFT code, 10 runs (378 atoms): 198 to 500 s each on 16 vCPUs (AMD EPYC, Intel Xeon)."]}